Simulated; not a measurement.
{"formula": "CrNb4S8", "space_group": "P6_3/mmc", "property": "surface energy and work function", "of": {"face": "(1 0 -1 1)", "terminations": ["half a plane of S, with Cr at 0.24 Å, 2 S at 0.47 Å, 2 S at 1.35 Å and 4 Nb at 1.57 Å beneath it as cut", "half a plane of S, with 2 S at 0.88 Å and 4 Nb at 1.11 Å beneath it as cut"]}, "method": {"name": "r²SCAN on a slab", "program": "dft", "known_error": "In our r²SCAN tests on four faces of Fe and Ni, work functions were 0.25 to 1.0 eV too low, and Fe's mean surface energy matched measurement; other magnets' are untested."}, "notes": ["The slab was started in the crystal's magnetic order, and no other was tried at the face.", "The surface stress is rough: in our test on one face of a metal, it went from 0.8 to 1.9 N/m with the mesh and the thickness.", "The moments are sizes, for each element's outermost atoms, however deep those lie. Each is within a sphere whose radius is about 0.4 of its atom's shortest bond, so a change in that bond at the face changes the value by that alone.", "The cut leaves half of one plane on each side, and a face that ends in a whole plane can have very different values.", "The cut breaks 12.3 Nb–S (2.47 to 2.51 Å), 8.9 Nb–Nb (3.34 to 3.47 Å), 2.2 Cr–S (2.42 Å) and 1.1 Cr–Nb (3.03 Å) bonds per nm², for the two new faces together.", "The slab's two sides differ, so its energy and stress are their means, and any pair of numbers is in the order of the terminations.", "The slab is bare and stoichiometric. A learned potential (PET-OMat) chose its cut and starting positions, from which r²SCAN relaxed it, with its middle held. A reconstruction may have been missed, and no other thickness was tried.", "The remaining notes are on the crystal's structure and ground state.", "Without a U, r²SCAN can turn an insulating sulfide or selenide with moments into a metal, as r²SCAN did GaV₄S₈ in our tests, though most such metals had no gap in HSE06 either.", "r²SCAN can give a metal moments that are too large, or that the real one lacks, and can choose the wrong order."], "caution": "Some of these results are doubtful; see the notes after them.", "values": {"mean_surface_energy_J_per_m2": 1.01, "work_function_eV": [5.38, 5.09], "mean_tensile_surface_stress_averaged_over_directions_N_per_m": 0.9, "outer_atoms_move_out_from_slab_middle_A": [{"S": -0.1}, {"S": 0.56}], "moment_within_spheres_of_topmost_atoms_μB": [{"Cr": 3.25}, {"Cr": 3.14}], "their_moment_within_spheres_in_the_crystal_μB": [{"Cr": 2.69}, {"Cr": 2.69}]}, "structure": {"cell": {"a": 6.682, "c": 12.106}, "sites": [["Cr", "2a", 0, 0, 0], ["Nb", "2b", 0, 0, 0.25], ["Nb", "6h", 0.4937, 0.9874, 0.25], ["S", "4f", "1/3", "2/3", 0.1185], ["S", "12k", 0.1661, 0.3322, 0.6212]], "relaxed_in": "r²SCAN", "starting_structure": "a calculated one from the Materials Project", "slab": {"atoms": 104, "thickness_A": 10.4, "surface_cell": {"a": 13.37, "b": 13.83, "gamma": 76.0}}}, "ground_state": {"method": "r²SCAN", "program": "dft", "energy_above_hull_meV_per_atom": 0, "magnetic_order": "antiferromagnetic"}, "notes_on_the_results": {"notes": ["Relaxing forms new Nb–S bonds of 2.40 Å in place of severed ones.", "It moves S atoms by up to 2.3 Å, so the values are of a face that has rearranged, and may no longer end as it was cut."]}, "run_times": {"this_property": ["The learned potential PET-OMat, first guess at the structure, which DFT may not use (52 atoms): 14 s on 4 vCPUs (AMD EPYC).", "The learned potential PET-OMat, screening and relaxations of candidate slabs, 5 runs: from 9 s (at most 96 atoms) to 5.2 min (at most 159 atoms, 6 faces) on 16 vCPUs, summing to 11 min.", "r²SCAN relaxation in a fixed cell, 4 runs (spin-polarised, cell with vacuum): from 1.9 min (52 atoms, 18 k-points, 6 steps) to 23 min (104 atoms, 9 k-points, 15 steps) on 16 vCPUs (AMD EPYC), summing to 33 min.", "r²SCAN single point, 7 runs (spin-polarised): from 91 s (52 atoms, 270 k-points) to 9.6 min (104 atoms, 20 k-points, cell with vacuum) on 16 vCPUs (AMD EPYC), summing to 25 min.", "Together these used 19 vCPU-hours.", "These runs were for 4 cuts of its faces together."]}}